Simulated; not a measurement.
{"formula": "TlGaSb2O8", "space_group": "Cmmm", "property": "relaxed structure and formation energy", "method": {"name": "r²SCAN", "program": "our DFT code", "known_error": "On oxides and halides in our tests, it missed measured formation enthalpies by 0.07 eV per atom and volumes by 1% on average. Its competing phases and elements may have used any of our builds. Put on one zero, their energies agreed within 0.13 meV per atom in nine of ten, but about one magnetic run in fifty ended in another state."}, "notes": ["A learned potential took the relaxation's first steps, and DFT finished it. No distortion of lower symmetry was looked for, except any that an order of spins or orbitals brings, so the crystal may be unstable against one.", "The values with spin–orbit coupling rest on a further run, with no atom moved. All the others leave it out. In our tests on six compounds, our DFT code and VASP differed by 0.01 eV per atom on average in the coupling's effect on the formation energy.", "The hull is built from a list of measured and predicted phases of these elements, in the same method. Most of those were relaxed by a learned potential and then loosely by DFT, which in a few left the potential's cell as it was.", "Without spin–orbit coupling, which lowers free atoms of Tl, Pb, Bi and Po, the cohesive energy is too high.", "A label such as O1 counts that element's sites, in the structure's order.", "Our list of phases has no other structure of this formula, so none was compared."], "structure": {"cell": {"a": 6.543, "b": 6.957, "c": 6.303}, "sites": [["Tl", "2a", 0, 0, 0], ["Ga", "2d", 0, 0, 0.5], ["Sb", "4l", 0, 0.5, 0.2575], ["O", "4i", 0, 0.3247, 0], ["O", "4j", 0, 0.3082, 0.5], ["O", "8o", 0.2015, 0, 0.2739]], "relaxed_in": "r²SCAN", "before_relaxation": {"source": "a calculated one from the Alexandria database", "space_group": "Cmmm", "cell": {"a": 6.634, "b": 7.101, "c": 6.369}, "sites": [["Tl", "2a", 0, 0, 0], ["Ga", "2d", 0, 0, 0.5], ["Sb", "4l", 0, 0.5, 0.2573], ["O", "4i", 0, 0.3253, 0], ["O", "4j", 0, 0.3099, 0.5], ["O", "8o", 0.2005, 0, 0.2736]]}}, "values": {"formation_energy_eV_per_atom": -1.472, "energy_above_hull_meV_per_atom": 50, "cohesive_energy_eV_per_atom": 4.2, "band_gap_eV": 1.05, "gap_is_direct": true, "least_direct_gap_eV": 1.05, "density_g_per_cm3": 7.47, "volume_Å3_per_atom": 11.95, "magnetic_order": "none", "formation_energy_with_spin_orbit_eV_per_atom": -1.457, "band_gap_with_spin_orbit_eV": 1.06, "least_direct_gap_with_spin_orbit_eV": 1.06, "dimensions_of_bonding": 3, "is_polar": false, "nearest_neighbours_Å": {"Ga–O": 1.94, "Sb–O": 1.96, "Tl–O": 2.17}, "neighbours": {"Tl": "6 O (4 at 2.17 and 2 at 2.26 Å) [TlO₆ octahedron, angles 75 to 105°]", "Ga": "6 O (4 at 1.94 and 2 at 2.14 Å)", "Sb": "6 O (2 at 1.96 and 4 at 2.03 Å) [SbO₆ octahedron, angles 74 to 102°]", "O1": "2 Sb at 2.03 Å (106° apart) and 1 Tl at 2.26 Å", "O2": "2 Sb at 2.03 Å and 1 Ga at 2.14 Å", "O3": "1 Ga at 1.94 Å, 1 Sb at 1.96 Å and 1 Tl at 2.17 Å"}, "shortest_distances_of_other_pairs_Å": {"Sb–Sb": 3.06, "Tl–Ga": 3.15, "Ga–Sb": 3.61, "Tl–Sb": 3.65}, "lowest_mixture_of_other_formulas": [{"formula": "GaSbO4", "space_group": "I4_1md", "share_of_atoms": 0.5, "formation_energy_eV_per_atom": -1.797, "structure_is_from": "OQMD"}, {"formula": "TlSbO4", "space_group": "P2_1/c", "share_of_atoms": 0.5, "formation_energy_eV_per_atom": -1.246, "structure_is_by_analogy": true}], "energy_above_that_mixture_meV_per_atom": 50}, "notes_on_the_results": {"notes": ["Through its 6 O, Tl shares edges with 2 Ga, and corners with 8 Sb. Through its 6 O, Ga shares edges with 2 Tl, and corners with 8 Sb. Through its 6 O, Sb shares edges with 2 Sb, and corners with 4 Tl and 4 Ga.", "The formation energy is relative to hcp Tl, α-Ga, rhombohedral Sb and O₂ molecules.", "No moments survive from a start with parallel spins.", "The band gap is direct, at Γ.", "At its size, the gap in r²SCAN is typically 20 to 40% too narrow, by our tests, and can be under half the real one."]}, "run_times": {"relaxation_and_ground_state": ["The learned potential PET-MAD, first guess at the structure, which DFT may not use (12 atoms): 17 s on 4 vCPUs (AMD EPYC).", "Our DFT code, r²SCAN single point, 3 runs (12 atoms): from 6 s (36 k-points) to 10 s (256 k-points) on 4 vCPUs (Intel Xeon), summing to 25 s.", "Our DFT code, r²SCAN relaxation (12 atoms, 144 k-points, 8 steps): 8 s on 16 vCPUs (Intel Xeon).", "Our DFT code, r²SCAN single point with band energies, 2 runs (12 atoms, 72 k-points): 5 s (bands at 4 k-points) and 12 s (bands at 100 k-points) on 4 vCPUs (Intel Xeon).", "Our DFT code, r²SCAN+SOC single point with band energies (12 atoms, 36 k-points, bands at 9 k-points): 14 s on 4 vCPUs (Intel Xeon).", "Together these used 7.0 vCPU-minutes."]}}